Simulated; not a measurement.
{"formula": "Ga2Se2S", "space_group": "Cc", "property": "electric field gradients and quadrupole couplings", "method": {"name": "r²SCAN", "program": "dft", "known_error": "In our tests on 74 crystals, 83 quadrupole couplings of various elements lay typically 10% from the measured ones, and within 25% four times in five, though small ones can be far off."}, "notes": ["The gradients are for atoms at rest. Vzz is the tensor's principal value of largest size. A coupling is the size of eQVzz/h, for the isotope's tabulated quadrupole moment Q (Stone, IAEA, INDC(NDS)-0833, 2021). A site's number counts its element's sites in the structure's order.", "The remaining notes are on the crystal's structure and ground state.", "The gap in r²SCAN is typically 20 to 30% too narrow, by our tests."], "values": {"sites": {"Ga1": {"Vzz_1e21_V_per_m2": -6.19, "asymmetry": 0.19, "Vzz_axis": "towards a neighbouring S", "isotope": "69Ga", "quadrupole_coupling_size_MHz": 25.6, "highest_NQR_line_MHz": 12.9}, "Ga2": {"Vzz_1e21_V_per_m2": -6.11, "asymmetry": 0.34, "Vzz_axis": "towards a neighbouring S", "isotope": "69Ga", "quadrupole_coupling_size_MHz": 25.3, "highest_NQR_line_MHz": 12.9}, "Se1": {"Vzz_1e21_V_per_m2": -19.4, "asymmetry": 0.1}, "Se2": {"Vzz_1e21_V_per_m2": -18.7, "asymmetry": 0.17}, "S": {"Vzz_1e21_V_per_m2": -14.5, "asymmetry": 0.6, "isotope": "33S", "quadrupole_coupling_size_MHz": 24.3, "highest_NQR_line_MHz": 12.8}}}, "structure": {"cell": {"a": 11.625, "b": 6.636, "c": 7.375, "beta": 120.89}, "sites": [["Ga", "4a", 0, 0.0615, 0], ["Ga", "4a", 0.1574, 0.3972, 0.4925], ["Se", "4a", 0.0217, 0.4161, 0.1071], ["Se", "4a", 0.3595, 0.3997, 0.1147], ["S", "4a", 0.1965, 0.0894, 0.6265]], "relaxed_in": "r²SCAN", "starting_structure": "a calculated one from the Open Quantum Materials Database"}, "ground_state": {"method": "r²SCAN", "program": "dft", "energy_above_hull_meV_per_atom": 4, "magnetic_order": "none"}, "notes_on_the_results": {"notes": ["By Löwdin's projections, Ga1's p orbital along the axis of Vzz holds 0.58 electrons, and the two across it 0.55 each on average; Ga2's p orbital along the axis of Vzz holds 0.58 electrons, and the two across it 0.56 each on average. These counts move charge from anions to cations, so they compare only between sites with like neighbours, and to about 0.03 electron. In our tests an imbalance of under 0.2 electron followed the gradient poorly."]}, "run_times": {"this_property": ["r²SCAN single point with electric field gradients (10 atoms, 180 k-points): 21 s on 4 vCPUs (AMD EPYC).", "r²SCAN single point (10 atoms, 180 k-points): 35 s on 4 vCPUs (AMD EPYC).", "Together these used 3.7 vCPU-minutes."]}}